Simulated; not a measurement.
{"formula": "ZnAlPSe", "space_group": "R3m", "property": "Raman spectrum", "method": {"name": "harmonic modes at Γ, from force constants, Born charges and Raman tensors by perturbation theory in r²SCAN, with Placzek's formula for a powder's areas at 532 nm and 300 K, off resonance", "program": "The DFT code for the Raman tensors for the vibrations, the Born charges and the permittivity for the crystal's structure, with our own scripts for the modes, their symmetries and their areas", "known_error": "In our tests on 40 insulators, half of 110 measured Raman lines were met within 1.4%, and nine in ten within 7%; the line of largest area was the one that is measured strongest in 8 of 10 crystals (whose spectra we took from memory), and no efficiency was set against a measured one."}, "notes": ["Strongest means of largest area. Widths aren't calculated, and a narrow line may stand taller.", "Only a few kinds of bond are examined in naming a mode's motion, so it may also stretch others.", "Stability away from Γ wasn't calculated.", "The remaining notes are on the crystal's structure and ground state.", "The gap in r²SCAN is typically 20 to 30% too narrow, by our tests."], "caution": "Some of these results are doubtful; see the notes after them.", "structure": {"cell": {"a": 3.924, "c": 19.337}, "sites": [["Zn", "3a", 0, 0, 0], ["Al", "3a", 0, 0, 0.4908], ["P", "3a", 0, 0, 0.1207], ["Se", "3a", 0, 0, 0.617]], "relaxed_in": "r²SCAN", "starting_structure": "a calculated one, made by putting other elements into a structure from the Materials Project or the Crystallography Open Database and relaxing it with the learned potential PET-OMat"}, "values": {"lines_allowed_by_symmetry": 6, "strongest_line_cm-1": 437, "strongest_line_percent_of_area": 35, "strongest_line_efficiency_1e-9_per_cm_per_sr": 42, "total_efficiency_1e-9_per_cm_per_sr": 120, "lines": [{"frequency_cm-1": 83, "symmetry": "E", "area_percent_of_strongest": 3, "kinetic_energy_and_motion": "P 37%, Al 34%, Zn 18%"}, {"frequency_cm-1": 198, "symmetry": "E", "area_percent_of_strongest": 48, "kinetic_energy_and_motion": "Se 50%, Zn 49%"}, {"frequency_cm-1": 204, "symmetry": "A1", "area_percent_of_strongest": 39, "kinetic_energy_and_motion": "Zn 51%, Se 46%"}, {"frequency_cm-1": 313, "symmetry": "A1", "area_percent_of_strongest": 20, "kinetic_energy_and_motion": "P 41%, Al 30%, Zn 16%; stretches Zn–P"}, {"frequency_cm-1": 372, "symmetry": "A1", "area_percent_of_strongest": 79, "kinetic_energy_and_motion": "Al 55%, P 42%"}, {"frequency_cm-1": 437, "symmetry": "E", "area_percent_of_strongest": 100, "kinetic_energy_and_motion": "Al 53%, P 47%; stretches Al–P"}], "optical_modes_by_where_symmetry_allows_them": {"Raman and infrared": "3A1 + 3E"}, "mean_electronic_permittivity": 6.84}, "ground_state": {"method": "r²SCAN", "program": "dft", "energy_above_hull_meV_per_atom": 9, "magnetic_order": "none"}, "notes_on_the_results": {"notes": ["The line at 372 cm⁻¹ is 79% as strong as the strongest, so the calculation's error could make them change places.", "With a least direct gap of only 2.64 eV in r²SCAN, the Raman strengths are rough, and in our test a gap of 1.2 eV gave ZnO the wrong strongest line. They grow fast as a gap narrows, so any error in the gap shows in them, and a laser of 2.33 eV that is near the real gap, or above it, gives other strengths, by resonance.", "Polar modes are given at their transverse frequencies, with only the Raman area that is scattered within about 15 cm⁻¹ of those. Their longitudinal and oblique waves scatter at other frequencies, up to 473 cm⁻¹, and are left out of the lines, the total and the shares.", "The structure was relaxed with older ones. The vibrations, the Born charges and the permittivity have the older ones too."]}, "run_times": {"this_property": ["r²SCAN DFPT Γ-point phonons, permittivity and Born charges with their ground state (4 atoms, 196 k-points, further k-points of its own for the field's response): 34 s on 4 vCPUs (AMD EPYC).", "r²SCAN DFPT Raman tensors and χ⁽²⁾ with their ground state (4 atoms, 6×6×6 k-mesh, further k-points of its own for the field's response): 74 s on 16 vCPUs (Intel Xeon).", "Together these used 22 vCPU-minutes."]}}